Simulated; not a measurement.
{"formula": "Ni3V2O8", "space_group": "Cmce", "property": "the elastic constants, and the bulk, shear and Young's moduli", "method": {"name": "small strains, starting from the crystal as relaxed in revPBE", "program": "our DFT code", "run_in": "revPBE", "as_run": ["Our DFT code strained the relaxed crystal, in revPBE."], "in_general": "The cell is strained slightly along each independent direction, its atoms are relaxed, and the elastic constants are read from the stresses, in the ground state's own method and magnetic order. The moduli are Hill's means for a dense polycrystal at 0 K. They say how a perfect crystal gives at first, and nothing of when it yields or breaks. Our DFT code, VASP or ABINIT gives the forces and stresses, and our own scripts fit the constants to them. Outside our DFT code they also relax the atoms, and they correct VASP's stress for its cutoff."}, "notes": ["Our DFT code strained the relaxed crystal, in revPBE."], "structure": {"cell": {"a": 5.985, "b": 11.572, "c": 8.331}, "sites": [["Ni", "4a", 0, 0, 0], ["Ni", "8e", 0.25, 0.1303, 0.25], ["V", "8f", 0, 0.124, 0.6176], ["O", "8f", 0, -0.0012, 0.2448], ["O", "8f", 0, 0.2476, 0.2271], ["O", "16g", 0.2337, 0.1176, 0.497]], "relaxed_in": "revPBE", "starting_structure": "a measured one from the Crystallography Open Database"}, "values": {"bulk_modulus_in_GPa": 120, "shear_modulus_in_GPa": 59, "Young's_modulus_in_GPa": 153}, "notes_on_the_results": {"notes": ["Elastic constants in GPa (atoms relaxed under strains of about 1%, x along a and y in the plane of a and b, averaged over magnetic domains): C₁₁ = 186, C₁₂ = 75.1, C₁₃ = 81.1, C₂₂ = 212, C₂₃ = 83.9, C₃₃ = 201, C₄₄ = 58.0, C₅₅ = 65.7, C₆₆ = 54.0.", "A polycrystal, by Hill's mean: bulk modulus 120 GPa, shear modulus 59.3 GPa, Young's modulus 153 GPa, Poisson's ratio 0.29."]}, "run_times": {"this_calculation": ["Our DFT code, revPBE relaxation in a fixed cell for the elastic constants, 9 runs (26 atoms, 60 k-points, spin-polarised): from 17 s to 48 s (both of those: 5 steps) on 16 vCPUs, summing to 4.7 min."]}}